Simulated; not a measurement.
{"formula": "CaYCu4", "space_group": "Immm", "property": "optical response and colour of a metal", "method": {"name": "r²SCAN", "program": "dft", "known_error": "In our tests on 21 metals, its reflectance near 633 nm missed the measured one by 4 percentage points in the median, but by 19 to 28 in copper, TiN and AuAl₂, and in an earlier test by 38 in VN."}, "notes": ["The spectrum is that of independent particles, without local fields or spin–orbit coupling. The free electrons' damping isn't calculated, but taken as 0.1 eV. The transitions between bands are smeared by 0.1 eV, and their lifetimes, which would smooth peaks and dips, are left out.", "A reflectance is a flat surface's at normal incidence, and the colour is that of its mirror reflection in daylight. They and ε are means over polarisations. The film is free-standing and has that mean ε, and the sunlight is AM1.5G. The sphere is far smaller than the wavelength, and a value for a range is a mean over photon energy. The dip is the lowest clear local minimum from 390 to 750 nm, and its place is only rough.", "r²SCAN puts the filled d bands of Cu too high, so any transitions from them begin too low, in a true metal by some tenths of an eV.", "The lowest plasmon is taken as the first energy at which ε₁ rises through zero with an ε₂ under 2, or under 5 if that zero is sharp. The strongest peak of energy loss can lie far higher. Over 8 eV ε₁ often grazes zero, so the plasmon can be many eV wide, and another zero could have counted. Its energy hasn't been tested against measurement."], "values": {"unscreened_plasma_energy_of_free_electrons_eV": 5.02, "least_unscreened_plasma_energy_over_polarisations_eV": 4.25, "polarisation_of_plasmon_and_onset": "along a", "lowest_plasmon_eV": 11.49, "interband_onset_eV": null, "reflectance_percent": {"450 nm": 51, "550 nm": 56, "633 nm": 71, "650 nm": 71}, "permittivity_at_633_nm": {"ε1": -11, "ε2": 10}, "dip_in_reflectance": {"wavelength_nm": 520, "reflectance_percent": 51}, "interband_ε2": {"0.5 eV": 82, "0.75 eV": 42, "1 eV": 28, "1.25 eV": 21, "1.5 eV": 18, "2 eV": 9.4, "3 eV": 9.1, "5 eV": 3.9}, "plasmonic_quality_−ε1/ε2_at_633_nm": 1.1, "colour_CIELAB": {"L*": 81, "a*": 9, "b*": 8, "C*": 12}, "sunlight_absorbed_by_an_opaque_piece_percent": 32, "daylight_through_a_10_nm_film_percent": 41, "width_of_hyperbolic_range_eV": 0.0, "absorption_of_a_small_sphere_in_water_um2_per_um3": {"400 to 700 nm": 25, "700 to 1350 nm": 5.0}, "mean_interband_ε2_from_800_to_2500_nm": 34}, "structure": {"cell": {"a": 4.165, "b": 7.206, "c": 7.499}, "sites": [["Ca", "2a", 0, 0, 0], ["Y", "2c", 0.5, 0.5, 0], ["Cu", "8l", 0, 0.333, 0.2411]], "relaxed_in": "r²SCAN", "starting_structure": "a calculated one from the Alexandria database"}, "ground_state": {"method": "r²SCAN", "program": "dft", "energy_above_hull_meV_per_atom": 38, "magnetic_order": "none"}, "notes_on_the_results": {"notes": ["The free electrons' plasma energy is 5.02 eV (5.6 along a, 5.1 along b and 4.2 along c). The plasmon is given for light polarised along a, where the crystal conducts best. With the transitions between bands, the lowest plasmon lies at 11.49 eV, where that polarisation's ε₁ rises through zero and ε₂, with the free electrons' part, is 0.78.", "Up to 8 eV, the mean ε₂ of the transitions between bands has a local peak of 9.8 at 2.6 eV. For light polarised along a, the ε₂ of the transitions between bands is already over 1 at 0.3 eV, the lowest energy that is looked at, so no onset is given. A clear window, in which it stays under 1 just above the plasmon, is looked for only where the plasmon lies under 5 eV.", "At 633 nm, by axis, ε is −14 + 7.2i along a, −13 + 9.7i along b and −6.6 + 14i along c. Depending on the polarisation, it reflects 80% along a, 75% along b and 59% along c, a contrast of 20 points by the unrounded values.", "The absorption of a small sphere of it in water has no strong, clear peak between 0.5 and 5 eV, but rises to 118 μm² per μm³ by 5 eV. The sphere's plasmon needs ε₁ near −3.5 and a small ε₂.", "From 2.65 eV to 3.01 eV, ε₁ is negative for one polarisation and positive for another, and that is the widest of several such stretches. But to count as hyperbolic it has to be larger in size than ε₂ in both, and no such range is 0.05 eV wide. Within that stretch it comes nearest at 2.75 eV, where ε is −6.0 + 8.9i along a, −6.0 + 11i along b and 0.52 + 8.2i along c."]}, "run_times": {"this_property": ["r²SCAN single point with independent-particle optics (6 atoms, 540 k-points, 270-point k-mesh for the optics, 94 bands, k·p interpolation between the k-points): 1.8 min on 4 vCPUs (Intel Xeon)."]}}